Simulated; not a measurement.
{"formula": "YCo4Ge", "space_group": "Cmmm", "property": "relaxed structure and formation energy", "method": {"name": "r²SCAN", "program": "dft", "known_error": "On magnetic metals in our tests, it missed measured formation enthalpies by 0.08 eV per atom and volumes by 2% on average. Its competing phases and elements may have used any of our builds. Put on one zero, their energies agreed within 0.13 meV per atom in nine of ten, but about one magnetic run in fifty ended in another state."}, "notes": ["A learned potential took the relaxation's first steps, and DFT finished it. No distortion of lower symmetry was looked for, except any that an order of spins or orbitals brings, so the crystal may be unstable against one.", "The hull is built from a list of measured and predicted phases of these elements, in the same method. Most of those were relaxed by a learned potential and then loosely by DFT, which in a few left the potential's cell as it was.", "In our tests the cohesive energies of 22 transition metals missed by 0.4 eV per atom on average, and a compound carries its elements' errors in proportion.", "The states at the Fermi level are averaged over about 0.1 eV.", "A label such as Co1 counts that element's sites, in the structure's order.", "The formation energy is relative to hcp Y (ferromagnetic in r²SCAN, unlike the real metal; the moments lower that metal by about 40 meV per Y atom), ferromagnetic fcc Co (lower in r²SCAN than its usual form) and diamond Ge.", "Our list of phases has no other structure of this formula, so none was compared.", "The relaxed crystal is itself among the listed phases, one from the Materials Project.", "r²SCAN puts the magnetic metals Cr, Fe and Co too low in energy beside many of their compounds, so one that has been made can seem unstable, most of all where that element is among its competing phases. In our tests, the formation energies of CoSb, Co₂P, Zr₂Co, HfCo₂, FeGe, FeSi and Cr₃Si lay about 0.1 to 0.2 eV per atom above measured ones, but those of Pt's alloys with Cr or Fe (CrPt₃, FePt, FePt₃ and Fe₃Pt) lay about as far below.", "r²SCAN can give a metal moments that are too large, or that the real one lacks, and can choose the wrong order."], "structure": {"cell": {"a": 4.893, "b": 8.897, "c": 3.987}, "sites": [["Y", "2a", 0, 0, 0], ["Co", "4f", 0.25, 0.25, 0.5], ["Co", "4i", 0, 0.3145, 0], ["Ge", "2c", 0.5, 0, 0.5]], "relaxed_in": "r²SCAN", "before_relaxation": {"source": "a calculated one from the Alexandria database", "space_group": "Cmmm", "cell": {"a": 4.969, "b": 8.541, "c": 3.991}, "sites": [["Y", "2a", 0, 0, 0], ["Co", "4f", 0.25, 0.25, 0.5], ["Co", "4i", 0, 0.3275, 0], ["Ge", "2c", 0.5, 0, 0.5]]}}, "values": {"formation_energy_eV_per_atom": -0.234, "energy_above_hull_meV_per_atom": 95, "cohesive_energy_eV_per_atom": 4.72, "band_gap_eV": 0.0, "states_at_fermi_level_per_eV_per_atom": 0.56, "unenhanced_sommerfeld_coefficient_mJ_per_K2_per_mol_of_atoms": 1.31, "density_g_per_cm3": 7.6, "volume_Å3_per_atom": 14.46, "magnetic_order": "antiferromagnetic", "kind_of_order_is_decided_in_this_method": true, "net_moment_μB_per_formula_unit": 0.0, "dimensions_of_bonding": 3, "is_polar": false, "nearest_neighbours_Å": {"Co–Co": 2.41, "Co–Ge": 2.54, "Y–Co": 2.8}, "neighbours": {"Y": "14 Co (2 at 2.80, 4 at 2.95 and 8 at 3.23 Å) and 4 Ge at 3.16 Å", "Co1": "6 Co (4 at 2.41 and 2 at 2.45 Å), 2 Ge at 2.54 Å and 4 Y at 3.23 Å [icosahedron]", "Co2": "6 Co (4 at 2.41 and 2 at 2.70 Å), 2 Ge at 2.59 Å and 3 Y (1 at 2.80 and 2 at 2.95 Å)", "Ge": "8 Co (4 at 2.54 and 4 at 2.59 Å) and 4 Y at 3.16 Å [distorted icosahedron]"}, "shortest_distances_of_other_pairs_Å": {"Y–Y": 3.99, "Ge–Ge": 3.99}, "lowest_mixture_of_other_formulas": [{"formula": "Co", "share_of_atoms": 0.6}, {"formula": "Y4Ge3", "space_group": "I-43d", "share_of_atoms": 0.233, "formation_energy_eV_per_atom": -1.013, "structure_is_by_analogy": true}, {"formula": "YCo2Ge2", "space_group": "I4/mmm", "share_of_atoms": 0.167, "formation_energy_eV_per_atom": -0.557, "structure_is_from": "the Materials Project"}], "energy_above_that_mixture_meV_per_atom": 95}, "run_times": {"relaxation_and_ground_state": ["The learned potential PET-OMat, first guess at the structure, which DFT may not use (6 atoms): 16 s on 4 vCPUs (AMD EPYC).", "r²SCAN single point, 15 runs: from 9 s (6 atoms, 360 k-points, light settings) to 54 s (12 atoms, 180 k-points, spin-polarised, light settings) on 4 vCPUs (Intel Xeon), summing to 8.8 min.", "r²SCAN single point, 5 runs (12 atoms, spin-polarised): from 10 s to 29 s (both of those: 180 k-points, light settings) on 16 vCPUs, summing to 96 s.", "r²SCAN relaxation, 3 runs (spin-polarised): from 16 s (12 atoms, 210 k-points, 5 steps) to 1.7 min (12 atoms, 240 k-points, 8 steps) on 16 vCPUs, summing to 2.5 min.", "r²SCAN single point with band energies (12 atoms, 504 k-points, bands at 240 k-points, spin-polarised): 45 s on 16 vCPUs (Intel Xeon).", "Together these used 1.9 vCPU-hours."]}}